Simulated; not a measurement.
{"formula": "Li2TlScI6", "space_group": "R3", "property": "electric field gradients and quadrupole couplings", "method": {"name": "r²SCAN+rVV10", "program": "dft", "known_error": "In our tests on 74 crystals, 83 quadrupole couplings of various elements lay typically 10% from the measured ones, and within 25% four times in five, though small ones can be far off."}, "notes": ["The gradients are for atoms at rest. Vzz is the tensor's principal value of largest size. A coupling is the size of eQVzz/h, for the isotope's tabulated quadrupole moment Q (Stone, IAEA, INDC(NDS)-0833, 2021). A site's number counts its element's sites in the structure's order.", "Spin–orbit coupling is left out, which can move the gradients at and beside Tl and I. In our tests it moved some heavy elements' by next to nothing, and Bi's in Bi₂Se₃ by over half.", "We haven't compared a gradient at Tl with measurement, so the known error doesn't cover it.", "The remaining notes are on the crystal's structure and ground state.", "The gap of a halide in r²SCAN+rVV10 is typically 25 to 35% too narrow, by our tests.", "With spin–orbit coupling a gap in r²SCAN+rVV10 is usually too narrow, so it needn't be nearer the real one than the gap without."], "structure": {"cell": {"a": 7.591, "c": 21.083}, "sites": [["Li", "3a", 0, 0, 0], ["Li", "3a", 0, 0, 0.4878], ["Tl", "3a", 0, 0, 0.1858], ["Sc", "3a", 0, 0, 0.6712], ["I", "9b", 0.0088, 0.609, 0.253], ["I", "9b", 0.0136, 0.3372, 0.41]], "relaxed_in": "r²SCAN+rVV10", "starting_structure": "a calculated one from the Alexandria database"}, "values": {"sites": {"Li1": {"Vzz_1e21_V_per_m2": 0.007, "asymmetry": 0.0, "isotope": "7Li", "quadrupole_coupling_size_MHz": 0.007, "highest_NQR_line_MHz": 0.0035}, "Li2": {"Vzz_1e21_V_per_m2": -0.01, "asymmetry": 0.0, "isotope": "7Li", "quadrupole_coupling_size_MHz": 0.0095, "highest_NQR_line_MHz": 0.0048}, "Tl": {"Vzz_1e21_V_per_m2": 3.06, "asymmetry": 0.0}, "Sc": {"Vzz_1e21_V_per_m2": 0.064, "asymmetry": 0.0, "isotope": "45Sc", "quadrupole_coupling_size_MHz": 0.341, "highest_NQR_line_MHz": 0.073}, "I1": {"Vzz_1e21_V_per_m2": 15.3, "asymmetry": 0.76, "Vzz_axis": "towards a neighbouring Sc", "isotope": "127I", "quadrupole_coupling_size_MHz": 255, "highest_NQR_line_MHz": 70.1}, "I2": {"Vzz_1e21_V_per_m2": 19.3, "asymmetry": 0.71, "Vzz_axis": "towards a neighbouring Sc", "isotope": "127I", "quadrupole_coupling_size_MHz": 322, "highest_NQR_line_MHz": 89.3}}}, "ground_state": {"method": "r²SCAN+rVV10", "program": "dft", "energy_above_hull_meV_per_atom": 46, "magnetic_order": "none"}, "notes_on_the_results": {"notes": ["By Löwdin's projections, I1's p orbital along the axis of Vzz holds 1.71 electrons, and the two across it 1.85 each on average; I2's p orbital along the axis of Vzz holds 1.73 electrons, and the two across it 1.87 each on average. These counts move charge from anions to cations, so they compare only between sites with like neighbours, and to about 0.03 electron. In our tests an imbalance of under 0.2 electron followed the gradient poorly."]}, "run_times": {"this_property": ["r²SCAN+rVV10 single point with electric field gradients (10 atoms, 5×5×5 k-mesh): 51 s on 4 vCPUs (Intel Xeon).", "r²SCAN+rVV10 single point (10 atoms, 5×5×5 k-mesh): 73 s on 4 vCPUs (Intel Xeon).", "Together these used 8.3 vCPU-minutes."]}}